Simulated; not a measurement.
{"formula": "Ni3Cr2O8", "space_group": "C222_1", "property": "lattice thermal conductivity", "of": {"temperature_K": 600}, "method": {"name": "the phonons' Boltzmann equation with three-phonon, four-phonon and isotope scattering but none by spins, and wave-like tunnelling between branches, on forces from r²SCAN+U", "program": "The DFT code, phono3py 4.13 and FourPhonon 1.3, with our own scripts for the force constants", "known_error": "In our test of r²SCAN near 300 K on 44 crystals that are bonded in three dimensions, it lay typically 13% above single crystals' measured values and 50% above polycrystals', and one in ten was off by a factor of 2. None of those was a metal or a magnet, or held hydrogen."}, "notes": ["The crystal is taken as perfectly ordered, and any mixing of its elements on one kind of site, as in a solid solution, would usually lower the conductivity, and greatly if their masses differ widely.", "The conductivity is a mean over directions, for the perfect lattice as it is at 0 K, whether or not that survives to this temperature.", "The force constants were fitted to the forces in 66 randomly displaced supercells, without the long-range forces of Born charges, for which the crystal's gap in r²SCAN+U is too narrow.", "The forces are those of the ferrimagnetic state that was calculated, at 0 K. Heat that the spins carry is left out, and so is their scattering of phonons. That scattering would lower the lattice's part, above all where the spins are disordered. In our test at 300 K, MnF₂, MnO and MnTe, and NiO and Fe₂O₃ with a U, came out at 0.7 to 1.4 times their measured conductivities, but Cr₂O₃ at 3.4 times.", "The strongest bonds set the cubic forces' share, which says little of a loosely held atom.", "The carriers' medians are weighted by the heat that each mode carries, and that of the free path needn't be the product of the other two. These medians follow whichever modes still carry the heat, so more scattering can raise them.", "Branches are counted from the lowest at each wavevector.", "The phonons' mesh has 210 wavevectors, and a listed mode's share of the heat is that of all its equivalent wavevectors together. The modes nearest Γ also stand for the longer waves that the mesh misses, so their shares, and those of the lowest frequencies, depend on the mesh.", "Tunnelling between branches is in the conductivity, and is left out of the shares of the heat and of the medians.", "An element's sites are numbered in the order in which the structure lists them.", "The heat capacity and the diffusivity too are the vibrations' alone.", "Wavevectors q are in the reciprocal axes of the conventional cell.", "The remaining notes are on the crystal's structure and ground state.", "In our tests on oxides, the gap in r²SCAN with a U missed measured ones by 0.5 eV on average, and was about as often too wide as too narrow.", "r²SCAN+U can choose the wrong magnetic order, or give one to a crystal that really has none.", "With a U, an order of the d orbitals can distort a crystal far more than it really does."], "caution": "The crystal's structure or ground state is in some doubt; see the notes after the results.", "values": {"conductivity_W_per_m_K": 4.9, "conductivity_by_axis_W_per_m_K": {"a": 4.9, "b": 4.1, "c": 5.7}, "isotopically_pure_conductivity_W_per_m_K": 4.9, "conductivity_in_100_nm_grains_W_per_m_K": 3.6, "conductivity_by_axis_within_one_100_nm_grain_W_per_m_K": {"a": 3.8, "b": 3.0, "c": 4.1}, "frequency_below_which_heat_is_carried_in_100_nm_grains_cm-1": {"50%": 82, "90%": 162}, "percent_of_heat_by_the_lowest_three_branches_in_100_nm_grains": 74, "lattice_thermal_diffusivity_mm2_per_s": 1.3, "isochoric_heat_capacity_MJ_per_m3_K": 3.64, "heat_carriers": {"median_free_path_nm": 26, "median_speed_km_per_s": 3.5, "median_lifetime_ps": 7.5, "percent_of_heat_capacity_that_carries_half_the_heat": 0.54}, "frequency_below_which_heat_is_carried_cm-1": {"50%": 71, "90%": 140}, "percent_of_heat_by_frequency_cm-1": {"0 to 40": 16, "40 to 60": 22, "60 to 80": 21, "80 to 100": 17, "100 to 120": 9, "120 to 140": 5, "140 to 160": 2, "160 to 180": 2, "180 to 200": 1, "over 200": 4}, "percent_of_heat_by_branch": {"1": 28, "2": 29, "3": 24, "4": 5, "5": 4, "6": 1, "7 to 78": 10}, "modes_that_carry_the_most_heat": [{"branch": 1, "at": "q = (0, 0, 1/5)", "equivalent_wavevectors": 2, "frequency_cm-1": 28, "speed_km_per_s": 3.6, "lifetime_ps": 59, "percent_of_heat": 4.4}, {"branch": 2, "at": "q = (1/7, 1/3, 1/5)", "equivalent_wavevectors": 8, "frequency_cm-1": 56, "speed_km_per_s": 3.6, "lifetime_ps": 13, "percent_of_heat": 3.4}, {"branch": 3, "at": "q = (0, 0, 1/5)", "equivalent_wavevectors": 2, "frequency_cm-1": 55, "speed_km_per_s": 6.5, "lifetime_ps": 13, "percent_of_heat": 3.2}, {"branch": 3, "at": "q = (0, 1/3, 1/5)", "equivalent_wavevectors": 4, "frequency_cm-1": 84, "speed_km_per_s": 6.1, "lifetime_ps": 7.8, "percent_of_heat": 3.2}, {"branch": 3, "at": "q = (0, 1/3, 0)", "equivalent_wavevectors": 2, "frequency_cm-1": 67, "speed_km_per_s": 6.5, "lifetime_ps": 10, "percent_of_heat": 3.1}, {"branch": 3, "at": "q = (1/7, 0, 1/5)", "equivalent_wavevectors": 4, "frequency_cm-1": 78, "speed_km_per_s": 6.5, "lifetime_ps": 7.5, "percent_of_heat": 3.1}, {"branch": 2, "at": "q = (0, 0, 1/5)", "equivalent_wavevectors": 2, "frequency_cm-1": 32, "speed_km_per_s": 3.8, "lifetime_ps": 38, "percent_of_heat": 3.1}, {"branch": 2, "at": "q = (1/7, 0, 0)", "equivalent_wavevectors": 2, "frequency_cm-1": 32, "speed_km_per_s": 3.9, "lifetime_ps": 34, "percent_of_heat": 2.8}], "heat_capacity_weighted_anharmonic_linewidth_percent_of_frequency": 3.8, "cubic_forces_at_classical_thermal_displacements_percent_of_harmonic": 24, "four_phonon_percent_of_heat_carrying_phonons_scattering": 6, "tunnelling_percent_of_conductivity": 13}, "structure": {"cell": {"a": 5.897, "b": 11.343, "c": 8.143}, "sites": [["Ni", "4a", 0.242, 0, 0], ["Ni", "4b", 0, 0.1321, 0.25], ["Ni", "4b", 0, 0.6268, 0.25], ["Cr", "8c", 0.248, 0.374, 0.1195], ["O", "8c", 0.0152, 0.3824, 0.001], ["O", "8c", 0.0169, 0.1192, 0.4991], ["O", "8c", 0.2428, 0.2509, 0.7336], ["O", "8c", 0.2478, 0.0002, 0.7516]], "relaxed_in": "r²SCAN+U (U = 2.4 eV on Ni and 1 eV on Cr)", "starting_structure": "a guess, made by putting other elements into another crystal's structure, and relaxing or resizing it with learned potentials"}, "ground_state": {"method": "r²SCAN+U", "program": "dft", "energy_above_hull_meV_per_atom": 67, "magnetic_order": "ferrimagnetic", "kind_of_order_is_decided_in_this_method": false}, "notes_on_the_results": {"notes": ["The conductivity would be 6% higher without four-phonon scattering, and unchanged in the relaxation-time approximation.", "Our own correction for the longest sound waves, which phono3py's mesh samples poorly, gives 16% of the conductivity.", "The grains' walls are taken to scatter every phonon. The conductivity in grains includes 0.63 W/(m K) of tunnelling, which was calculated again with the walls' scattering added to the modes' widths. The values by axis within one grain include tunnelling.", "Tunnelling isn't calculated again for the mean values without four-phonon scattering and with one isotope of each element, but is held at 0.63 W/(m K).", "By the fitted force constants, the lowest optical mode at Γ is 122 cm⁻¹, moving the atoms mostly along b, with 54% of its kinetic energy on Ni (27% on Ni3 and 23% on Ni2), 26% on Cr and 20% on O (11% on O3); and the lowest mode of the waves that double the cell, at q = (0, 0, 1/2), is 71 cm⁻¹, moving the atoms mostly along b, with 47% of its kinetic energy on Ni (16% on Ni3 and 15% on Ni1), 29% on O and 24% on Cr. A mode can be low because its atoms are heavy, so these shares needn't show which atom is held most loosely.", "A separate calculation of its harmonic spectrum, by frozen waves, found no imaginary mode at its own wavevectors.", "The remaining notes are on the crystal's structure and ground state.", "The crystal's relaxation began in space group Cmce with 26 atoms in the primitive cell, and didn't keep that symmetry.", "The magnetic order is undecided, since the lowest states are too close to rank with confidence."]}, "run_times": {"this_property": ["Drawing of randomly displaced supercells: 4 s on 4 vCPUs (Intel Xeon).", "r²SCAN+U single point, 74 runs (spin-polarised): from 3.5 min (78 atoms, 3×3×3 k-mesh) to 38 min (130 atoms, 24 k-points) on 16 vCPUs, summing to 15 h.", "phono3py and FourPhonon, phonon Boltzmann transport with three-phonon scattering and randomly sampled four-phonon processes, after a fit of force constants to given forces (26 atoms, 210 three-phonon q-points): 4.9 min on 16 vCPUs (Intel Xeon).", "Together these used 242 vCPU-hours."]}}